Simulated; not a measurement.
{"formula": "Dy2OS2", "space_group": "Pnma", "property": "lattice thermal conductivity", "of": {"temperature_K": 600}, "method": {"name": "the phonons' Boltzmann equation with three-phonon, four-phonon and isotope scattering, and wave-like tunnelling between branches, on forces from r²SCAN", "program": "Our DFT code, phono3py 4.13 and FourPhonon 1.3, with our own scripts for the force constants", "known_error": "In our test of r²SCAN near 300 K on 44 crystals that are bonded in three dimensions, it lay typically 13% above single crystals' measured values and 50% above polycrystals', and one in ten was off by a factor of 2."}, "notes": ["The conductivity is a mean over directions, for the perfect lattice as it is at 0 K, whether or not that survives to this temperature.", "The force constants were fitted to the forces in 70 randomly displaced supercells, with Born charges found by perturbation theory in our DFT code with r²SCAN.", "The strongest bonds set the cubic forces' share, which says little of a loosely held atom.", "The carriers' medians are weighted by the heat that each mode carries, and that of the free path needn't be the product of the other two. These medians follow whichever modes still carry the heat, so more scattering can raise them.", "The carriers' speed along a direction is only its part that way, and the figures that name no direction are of the mean.", "Branches are counted from the lowest at each wavevector.", "The phonons' mesh has 405 wavevectors, and a listed mode's share of the heat is that of all its equivalent wavevectors together. The modes nearest Γ also stand for the longer waves that the mesh misses, so their shares, and those of the lowest frequencies, depend on the mesh.", "Tunnelling between branches is in the conductivity, and is left out of the shares of the heat and of the medians.", "The 4f levels of Dy, which scatter phonons and hold heat in a real crystal, are left out.", "An element's sites are numbered in the order in which the structure lists them.", "Wavevectors q are in the reciprocal axes of the conventional cell.", "Our tests of these vibrations against measurement had no crystal with a partly filled 4f shell in the core.", "The remaining notes are on the crystal's structure and ground state.", "Dy is calculated as trivalent, with its 4f electrons held in the core, so their moment and levels are left out. Its PAW file is pslibrary's, regenerated with an added f projector that was set by agreement with VASP.", "The gap in r²SCAN is usually too narrow, but the 4f levels that are left out, above all Pr's and Tb's, can really lie inside a wide gap, and make the real one narrower still."], "structure": {"cell": {"a": 15.536, "b": 3.796, "c": 6.727}, "sites": [["Dy", "4c", 0.0408, 0.25, 0.2054], ["Dy", "4c", 0.1645, 0.25, 0.7557], ["O", "4c", 0.0307, 0.25, 0.8689], ["S", "4c", 0.3187, 0.25, 0.5454], ["S", "4c", 0.4004, 0.25, 0.0133]], "relaxed_in": "r²SCAN", "starting_structure": "a measured one from the Crystallography Open Database"}, "values": {"conductivity_W_per_m_K": 2.2, "conductivity_by_axis_W_per_m_K": {"a": 1.2, "b": 3.5, "c": 1.9}, "isotopically_pure_conductivity_W_per_m_K": 2.2, "conductivity_in_100_nm_grains_W_per_m_K": 1.7, "conductivity_by_axis_within_one_100_nm_grain_W_per_m_K": {"a": 0.83, "b": 2.9, "c": 1.3}, "frequency_below_which_heat_is_carried_in_100_nm_grains_cm-1": {"50%": 57, "90%": 197}, "percent_of_heat_by_the_lowest_three_branches_in_100_nm_grains": 40, "lattice_thermal_diffusivity_mm2_per_s": 1.1, "isochoric_heat_capacity_MJ_per_m3_K": 2.02, "heat_carriers": {"median_free_path_nm": 20, "median_speed_km_per_s": 2.2, "median_lifetime_ps": 8.2, "percent_of_heat_capacity_that_carries_half_the_heat": 0.76}, "heat_carriers_along_the_best_direction": {"median_speed_km_per_s": 1.8, "median_lifetime_ps": 4.6, "percent_of_heat_capacity_that_carries_half_the_heat": 1.5}, "heat_carriers_along_the_worst_direction": {"median_speed_km_per_s": 1.8, "median_lifetime_ps": 15, "percent_of_heat_capacity_that_carries_half_the_heat": 0.11}, "frequency_below_which_heat_is_carried_cm-1": {"50%": 43, "90%": 135}, "percent_of_heat_by_frequency_cm-1": {"0 to 50": 57, "50 to 100": 27, "100 to 150": 7, "150 to 200": 2, "200 to 250": 2, "250 to 300": 1, "over 300": 4}, "percent_of_heat_by_branch": {"1": 17, "2": 20, "3": 14, "4": 6, "5": 9, "6": 6, "7 to 60": 28}, "modes_that_carry_the_most_heat": [{"branch": 3, "at": "q = (0, 0, 1/9)", "equivalent_wavevectors": 2, "frequency_cm-1": 28, "speed_km_per_s": 5.0, "lifetime_ps": 46, "percent_of_heat": 4.6}, {"branch": 2, "at": "q = (1/3, 1/15, 1/9)", "equivalent_wavevectors": 8, "frequency_cm-1": 28, "speed_km_per_s": 2.6, "lifetime_ps": 25, "percent_of_heat": 2.7}, {"branch": 3, "at": "q = (0, 1/15, 0)", "equivalent_wavevectors": 2, "frequency_cm-1": 29, "speed_km_per_s": 4.9, "lifetime_ps": 24, "percent_of_heat": 2.6}, {"branch": 1, "at": "q = (1/3, 0, 0)", "equivalent_wavevectors": 2, "frequency_cm-1": 14, "speed_km_per_s": 1.8, "lifetime_ps": 120, "percent_of_heat": 2.6}, {"branch": 2, "at": "q = (0, 1/15, 1/9)", "equivalent_wavevectors": 4, "frequency_cm-1": 23, "speed_km_per_s": 2.8, "lifetime_ps": 40, "percent_of_heat": 2.5}, {"branch": 1, "at": "q = (0, 1/15, 0)", "equivalent_wavevectors": 2, "frequency_cm-1": 12, "speed_km_per_s": 2.3, "lifetime_ps": 92, "percent_of_heat": 2.1}, {"branch": 5, "at": "q = (1/3, 0, 1/9)", "equivalent_wavevectors": 4, "frequency_cm-1": 39, "speed_km_per_s": 3.9, "lifetime_ps": 14, "percent_of_heat": 2.0}, {"branch": 2, "at": "q = (0, 0, 1/9)", "equivalent_wavevectors": 2, "frequency_cm-1": 14, "speed_km_per_s": 2.4, "lifetime_ps": 81, "percent_of_heat": 2.0}], "heat_capacity_weighted_anharmonic_linewidth_percent_of_frequency": 3.4, "cubic_forces_at_classical_thermal_displacements_percent_of_harmonic": 22, "four_phonon_percent_of_heat_carrying_phonons_scattering": 9, "tunnelling_percent_of_conductivity": 9}, "ground_state": {"method": "r²SCAN", "program": "our DFT code", "energy_above_hull_meV_per_atom": 12, "magnetic_order_without_4f_moments": "none"}, "notes_on_the_results": {"notes": ["The conductivity would be 10% higher without four-phonon scattering, and 2% lower in the relaxation-time approximation.", "Our own correction for the longest sound waves, which phono3py's mesh samples poorly, gives 13% of the conductivity.", "The grains' walls are taken to scatter every phonon. The conductivity in grains includes 0.21 W/(m K) of tunnelling, which was calculated again with the walls' scattering added to the modes' widths. The values by axis within one grain include tunnelling.", "Tunnelling isn't calculated again for the mean values without four-phonon scattering and with one isotope of each element, but is held at 0.21 W/(m K).", "By the fitted force constants, the lowest optical mode at Γ is 30 cm⁻¹, moving the atoms mostly along b, with 84% of its kinetic energy on Dy (45% on Dy1 and 39% on Dy2) and 12% on S; and the lowest mode of the waves that double the cell, at q = (1/2, 0, 0), is 20 cm⁻¹, moving the atoms mostly along b, with 82% of its kinetic energy on Dy (42% on Dy1 and 40% on Dy2) and 14% on S. Under 40 cm⁻¹ the fit can be off by tens of cm⁻¹, and can hide a weak instability. A mode can be low because its atoms are heavy, so these shares needn't show which atom is held most loosely.", "A separate calculation of its harmonic spectrum, by frozen waves, found no imaginary mode at its own wavevectors."]}, "run_times": {"this_property": ["Drawing of randomly displaced supercells: 2 s on 4 vCPUs (Intel Xeon).", "Our DFT code, r²SCAN single point, 74 runs: from 7 s (60 atoms, 4 k-points) to 34 s (100 atoms, 4 k-points) on 16 vCPUs, summing to 23 min.", "Our DFT code, r²SCAN DFPT permittivity and Born charges with their ground state (20 atoms, 40 k-points, 384-point k-mesh for the field's response in a reduced basis): 9.8 min on 16 vCPUs (Intel Xeon).", "phono3py and FourPhonon, phonon Boltzmann transport with three-phonon scattering and randomly sampled four-phonon processes, after a fit of force constants to given forces (20 atoms, 405 three-phonon q-points): 4.2 min on 16 vCPUs (AMD EPYC).", "Together these used 9.8 vCPU-hours."]}}